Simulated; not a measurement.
{"film": "amorphous Ga–Zn oxide (Ga:Zn = 1:5)", "defect": "one added H", "method": "Plane-wave PAW DFT in VASP 6.6.1, with the potentials In_d, Ga_d_GW, Zn, O and H, at 450 eV, in a periodic amorphous cell of about 72 metal atoms, made self-consistent at the one k-point (¼, ¼, ¼). Each run begins with a rough one in PBEsol, which in a charged cell gives a BRMIX warning, as it starts from neutral atoms. Every run is a single point at a structure that r²SCAN relaxed in our DFT code, in a cell that a learned potential had quenched. A defect's structure is a minimum from a search about one site. It needn't be the lowest there, nor its charge the stable one. The cell has one defect for about 100 O, and a uniform background cancels any charge. Its O are matched to the perfect film's by the least movement, which also names any vacant site, and a distance from the defect is from the nearest of that site and its H. The O K edge is the absorption of X-rays by one O's 1s electron, in the dipole approximation, as the mean of three polarisations. The cell is made self-consistent, without spin, with a whole 1s electron or half of one taken from that O and from the cell, in the meta-GGA r²SCAN or LAK. With that density held, the empty levels are found at four special k-points. A line's energy is its level, plus the cost in total energy of the whole hole in the same functional, plus one constant for each method, which puts crystalline ZnO's highest peak at 537.6 eV, the median of seven published spectra, which span 1.1 eV. Lines are Gaussians, 1 eV wide at half height, and there are no vibrations or excitations of a second electron. Everything is for 528 to 548 eV. The edge is where the cross-section first reaches 0.25 Mb, the mean energy is weighted by it, and a peak is a maximum that stands out by 3% of the highest. An initial-state shift is the depth of r²SCAN's 1s level with no hole, less the mean in the perfect cell. For that, the levels of the half of the atoms that lie furthest from the defect are aligned with the perfect cell's. The O is the hydroxyl's, or at a vacancy the one within 4 Å whose level the vacancy changes most, up or down. It's compared with the O at the same site of the perfect film. A film's spectrum would be the mean over all its O. The initial-state shifts aren't corrected for the charged defect's periodic images or background. In, Ga and Zn count as bonded to O within 2.65, 2.35 and 2.5 Å, and to H within 2.45, 2.2 and 2.25, and H to O within 1.3.", "film's_making": "The film is modelled by 7 cubic, periodic and stoichiometric cells of 150 atoms, with no surface and no hydrogen of their own. A learned potential cooled each from a melt, at 30 K/ps from 1,900 to 700 K, at no pressure. Most compositions were cooled more slowly, but those like this one then tend to crystallise. 1 more of this film's cells was dropped for beginning to crystallise. r²SCAN relaxed the cells to zero pressure, though a cube keeps a shear stress of about 1 GPa, and aged them: it put a vacancy (neutral, and +2) or a proton at each O, or a hydride beside each metal atom, relaxed, undid that and relaxed again, and kept any form that was over 0.04 eV lower with no O–O or metal–metal bond. A wider search can still find lower ones. A sputtered or ALD film isn't made so, and its structure may differ.", "known_errors": "At three sites in r²SCAN with a whole hole, a 3×3×3 mesh in place of the four k-points changed the cross-section by 1% on average, and moved the edge and peaks by at most 0.1 eV, though a faint peak can come or go. No larger cell was tried, and no second code has repeated a spectrum.", "lab_check": "Six measured peaks of crystalline β-Ga₂O₃, In₂O₃ and Mg(OH)₂ were compared with our nearest ones. On the scale that we had fixed beforehand, from the highest peaks of ZnO and MgO, r²SCAN's with a whole hole were 1.0 eV off on average, or 30% of the peaks' spacing, which misses our bar of 15%. That matched different peaks of MgO, so after seeing the spectra we set the scale here on ZnO alone. On it the miss is 0.5 eV (15%) with a whole hole in either functional, which is no fresh test. Half a hole does as well on the oxides, but gives no separate first peak in the hydroxide. The heights weren't checked, and we found no measured spectrum of a film like these or of a defect.", "series": "O K edges: added H atoms in amorphous Ga–Zn oxide (Ga:Zn = 1:5)", "cell": {"name": "cell 6, site 72", "atoms_with_no_defect": "Ga12 Zn60 O78", "side_Å": 12.24, "film's_density_g/cm³": 5.27}, "charge": "+1", "hydrogen_is": "a hydroxyl", "atoms_within_4_Å_of_the_defect_or_described_below,_by_their_numbers_in_this_cell,_xyz_in_Å": "H 150: 0.00 0.00 0.00; O 145: -0.02 0.95 0.26; O 131: -0.32 -1.83 -0.33; Zn 23: -1.49 1.22 1.51; Zn 31: 1.72 1.89 -0.06; Zn 22: -2.16 -1.95 -0.95; Ga 6: -0.35 -2.84 1.20; Zn 48: -1.81 1.17 -2.26; Zn 55: 1.09 -2.69 -1.43; O 86: -0.07 0.91 -3.19; O 72: 2.97 -1.52 0.49; O 148: 0.96 -2.25 2.35; O 121: -2.92 -0.30 -1.72; Zn 68: 2.52 -0.84 2.27; O 96: -1.92 -0.10 2.98; O 107: 3.34 0.99 -0.72; Zn 34: -0.20 -0.98 3.46; O 98: 2.26 -1.48 -2.46; Ga 8: 3.41 -0.79 -1.12; O 142: 1.35 0.19 3.45; O 143: -1.31 3.12 -1.67; O 89: 2.26 2.52 1.68; Zn 19: 0.95 2.05 3.05; O 77: -3.36 1.62 1.06; O 128: -1.00 2.41 3.03", "about_this_form": ["A wider search in r²SCAN has since found a lower form at this site and charge."], "O": "atom 145", "is": "a hydroxyl's O", "neighbours_(and_how_many_O_each_metal_has)": "Zn at 1.95 Å (4 O), Zn at 2.00 Å (4 O); H at 0.983 Å", "from_the_defect_Å": 0.98, "in_the_perfect_film": "Zn at 1.89 Å (4 O), Zn at 1.91 Å (4 O), Zn at 1.92 Å (4 O)", "moved_from_there_Å": 0.34, "initial-state_shift_in_r²SCAN_eV": 0.6, "of_which_the_change_from_the_perfect_film_eV": 1.01, "absorption_in_the_perfect_film": {"cross-section_in_Mb_at_every_0.5_eV_from_528_eV": {"r²SCAN, whole hole": "0.00 0.00 0.00 0.00 0.01 0.03 0.09 0.21 0.39 0.60 0.79 0.92 0.97 0.95 0.95 0.92 0.83 0.74 0.75 0.70 0.54 0.45 0.42 0.38 0.32 0.29 0.28 0.32 0.38 0.42 0.43 0.46 0.48 0.51 0.53 0.49 0.42 0.39 0.37 0.38 0.42", "r²SCAN, half a hole": "0.00 0.00 0.00 0.01 0.03 0.08 0.15 0.26 0.39 0.53 0.67 0.78 0.85 0.94 1.07 1.13 1.06 1.05 1.09 0.88 0.69 0.62 0.56 0.47 0.39 0.35 0.37 0.41 0.44 0.44 0.48 0.52 0.56 0.62 0.59 0.51 0.47 0.43 0.42 0.45 0.47", "LAK, whole hole": "0.00 0.00 0.00 0.00 0.01 0.04 0.11 0.24 0.44 0.66 0.85 0.95 0.95 0.91 0.91 0.87 0.77 0.71 0.73 0.66 0.52 0.44 0.40 0.35 0.30 0.27 0.27 0.31 0.37 0.40 0.41 0.44 0.46 0.49 0.51 0.48 0.42 0.39 0.37 0.37 0.41"}, "peaks_in_eV_(and_Mb)": {"r²SCAN, whole hole": "534.0 (0.97), 544.9 (0.53)", "r²SCAN, half a hole": "535.4 (1.13), 536.8 (1.10), 544.6 (0.62)", "LAK, whole hole": "533.7 (0.96), 544.9 (0.51)"}, "edge_eV": {"r²SCAN, whole hole": 531.64, "r²SCAN, half a hole": 531.45, "LAK, whole hole": 531.52}, "mean_energy_eV": {"r²SCAN, whole hole": 538.54, "r²SCAN, half a hole": 538.68, "LAK, whole hole": 538.43}}, "absorption_with_the_defect": {"cross-section_in_Mb_at_every_0.5_eV_from_528_eV": {"r²SCAN, whole hole": "0.00 0.00 0.00 0.00 0.00 0.00 0.00 0.00 0.02 0.06 0.16 0.33 0.55 0.74 0.86 0.97 0.96 0.92 0.99 1.15 1.43 1.50 1.13 0.75 0.54 0.44 0.37 0.35 0.33 0.34 0.35 0.34 0.32 0.32 0.36 0.41 0.41 0.41 0.44 0.47 0.47", "r²SCAN, half a hole": "0.00 0.00 0.00 0.00 0.00 0.00 0.00 0.01 0.04 0.10 0.18 0.29 0.41 0.52 0.66 0.80 0.84 0.89 0.92 0.86 0.88 1.08 1.30 1.36 1.19 0.90 0.72 0.61 0.58 0.58 0.53 0.42 0.38 0.39 0.45 0.47 0.46 0.48 0.50 0.50 0.51", "LAK, whole hole": "0.00 0.00 0.00 0.00 0.00 0.00 0.00 0.00 0.01 0.05 0.16 0.34 0.58 0.79 0.91 0.99 0.97 0.94 1.02 1.14 1.35 1.41 1.08 0.74 0.53 0.43 0.36 0.34 0.32 0.32 0.33 0.33 0.32 0.32 0.35 0.39 0.41 0.41 0.43 0.47 0.47"}, "peaks_in_eV_(and_Mb)": {"r²SCAN, whole hole": "535.7 (0.99), 538.3 (1.53)", "r²SCAN, half a hole": "536.9 (0.93), 539.4 (1.37)", "LAK, whole hole": "535.6 (0.99), 538.3 (1.44)"}, "edge_eV": {"r²SCAN, whole hole": 533.29, "r²SCAN, half a hole": 533.32, "LAK, whole hole": 533.27}, "mean_energy_eV": {"r²SCAN, whole hole": 539.26, "r²SCAN, half a hole": 539.89, "LAK, whole hole": 539.21}}, "change_from_the_perfect_film_eV": {"edge": {"r²SCAN, whole hole": 1.65, "r²SCAN, half a hole": 1.87, "LAK, whole hole": 1.75}, "mean energy": {"r²SCAN, whole hole": 0.72, "r²SCAN, half a hole": 1.21, "LAK, whole hole": 0.78}}, "run_times": ["r²SCAN ground state, with core levels and field gradients, in VASP, 2 runs (150 to 151 atoms): 438 to 452 s each on 16 vCPUs (AMD EPYC).", "r²SCAN single point with a core hole, and its absorption at that density, in VASP, 2 runs (150 to 151 atoms): 984 to 1,341 s each on 16 vCPUs (Intel Xeon).", "r²SCAN single point with half a core hole, and its absorption at that density, in VASP, 2 runs (150 to 151 atoms): 822 to 1,316 s each on 16 vCPUs (AMD EPYC).", "LAK single point with a core hole, and its absorption at that density, in VASP, 2 runs (150 to 151 atoms): 1,078 to 1,474 s each on 16 vCPUs (AMD EPYC, Intel Xeon).", "LAK ground state, with core levels and field gradients, in VASP, 2 runs (150 to 151 atoms): 404 to 452 s each on 16 vCPUs (Intel Xeon)."]}